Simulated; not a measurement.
{"formula": "Na3Li3CdCl8", "space_group": "R-3m", "property": "band gap", "method": {"name": "HSE06, without phonons or spin–orbit coupling, but for the values that name the coupling", "program": "dft"}, "notes": ["Coordinates of k are in the reciprocal axes of the conventional cell."], "structure": {"cell": {"a": 7.547, "c": 19.084}, "sites": [["Na", "9d", 0.5, 0, 0.5], ["Li", "9e", 0.5, 0, 0], ["Cd", "3a", 0, 0, 0], ["Cl", "6c", 0, 0, 0.2568], ["Cl", "18h", 0.1658, 0.8342, 0.5902]], "relaxed_in": "r²SCAN", "starting_structure": "a calculated one from the Alexandria database"}, "values": {"band_gap_eV": 5.63, "gap_type": "direct", "valence_top_at": "Γ", "conduction_bottom_at": "Γ", "least_direct_gap_eV": 5.63, "band_gap_with_spin_orbit_eV": 5.63}, "ground_state": {"method": "r²SCAN", "program": "dft", "energy_above_hull_meV_per_atom": 12, "band_gap_eV": 4.87, "magnetic_order": "none"}, "notes_on_the_results": {"notes": ["The valence bands are as high at the zone-boundary point k = (0, 0.5, 1), to within 0.01 eV.", "Spin–orbit coupling doesn't change the gap in r²SCAN on this structure, and so is taken not to change HSE06's."], "on_the_method": {"known_error": "In our tests on ten ionic halides to which it gave 4 to 6 eV, HSE06 was 1.1 to 2.6 eV narrower than the measured band gap."}}, "run_times": {"this_property": ["HSE06 single point with band energies (15 atoms, 16 k-points, bands at 2 k-points): 8 s on 16 vCPUs (AMD EPYC).", "r²SCAN+SOC single point with band energies (15 atoms, 3×3×3 k-mesh, with a search for the band edges over many further k-points): 9 s on 16 vCPUs (Intel Xeon).", "Together these used 4.5 vCPU-minutes.", "Of these, the runs added for a study of the band edges with spin–orbit coupling (methods run: r²SCAN+SOC) used 2.4 vCPU-minutes.", "A calculation may also rest on runs that weren't added for it."]}}